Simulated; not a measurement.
{"formula": "LiFePO4", "space_group": "Pnma", "property": "relaxed structure and ground state", "method": {"name": "optB88-vdW", "program": "VASP 6.6.1", "in_general": "The crystal is relaxed with density functional theory in VASP, a plane-wave PAW code, using optB88-vdW, a nonlocal van der Waals functional, with spin. DFT starts from a learned potential's guess (PET-MAD or PET-OMat) where that lies near the starting structure, and from the starting structure too where the guess goes far. A few collinear magnetic orders are tried wherever a moment survives, and the relaxation keeps the starting symmetry unless such an order lowers it. All this is at 0 K, for perfectly ordered crystals, without zero-point energy, spin–orbit coupling or a Hubbard U. VASP gives the energies, forces and stresses, and our own optimiser moves the atoms and the cell, with the stress corrected for the finite cutoff.", "caveats": ["This functional's exchange is a GGA's, which makes a magnetic insulator's gap far too narrow, or closes it. In our test rev-vdW-DF2 gave NiCl₂ 1.0 eV, where HSE06 gave 4.2."]}, "notes": ["This functional's exchange is a GGA's, which makes a magnetic insulator's gap far too narrow, or closes it. In our test rev-vdW-DF2 gave NiCl₂ 1.0 eV, where HSE06 gave 4.2."], "structure": {"cell": {"a": 10.309, "b": 6.01, "c": 4.7}, "sites": [["Li", "4a", 0, 0, 0], ["Fe", "4c", 0.2176, 0.25, 0.4738], ["P", "4c", 0.4051, 0.25, 0.9214], ["O", "4c", 0.0437, 0.25, 0.71], ["O", "4c", 0.406, 0.25, 0.2479], ["O", "8d", 0.1672, 0.5446, 0.2875]], "relaxed_in": "optB88-vdW", "starting_structure": "a measured one from the Crystallography Open Database", "before_relaxation": {"space_group": "Pnma", "cell": {"a": 10.336, "b": 6.006, "c": 4.693}, "sites": [["Li", "4a", 0, 0, 0], ["Fe", "4c", 0.2178, 0.25, 0.4749], ["P", "4c", 0.4051, 0.25, 0.9184], ["O", "4c", 0.0426, 0.25, 0.7055], ["O", "4c", 0.4029, 0.25, 0.2431], ["O", "8d", 0.1657, 0.5468, 0.285]]}}, "values": {"volume_Å3_per_atom": 10.4, "density_g_per_cm3": 3.6, "formation_energy_eV_per_atom": -2.115, "band_gap_eV": 0.51, "least_direct_gap_eV": 0.51, "magnetic_order": "antiferromagnetic", "net_spin_moment_μB_per_formula_unit": 0.0, "largest_atomic_spin_moment_μB": 3.29}, "measured": ["Measured at 293 K: a = 10.336 Å, b = 6.006 Å and c = 4.693 Å (Janssen et al., Chemistry of Materials, 2013; COD 4001845). The relaxed volume is 0.1% smaller. In the measured cell, the relaxed fractional coordinates put every atom within 0.04 Å of its measured place."], "notes_on_the_results": {"notes": ["Relaxed LiFePO₄: space group Pnma, 28 atoms in the primitive cell, 10.40 Å³ per atom, 3.60 g/cm³", "Neighbours: Li has 6 O (2 at 2.08, 2 at 2.14 and 2 at 2.21 Å) [LiO₆ octahedron, angles 71 to 109°]. Fe has 6 O at 2.04 to 2.26 Å [FeO₆ octahedron, uneven bonds, angles 66 to 120°]. P has 4 O (1 at 1.53, 1 at 1.56 and 2 at 1.57 Å). O1 has 1 P at 1.56 Å, 2 Li at 2.08 Å and 1 Fe at 2.11 Å. O2 has 1 P at 1.53 Å, 2 Li at 2.14 Å and 1 Fe at 2.21 Å. O3 has 1 P at 1.57 Å, 2 Fe at 2.04 and 2.26 Å and 1 Li at 2.21 Å. The shortest Li–Li distance is 3.01 Å, Li–Fe 3.28 Å and Fe–Fe 3.87 Å.", "Formation energy: −2.115 eV per atom, from bcc Li (space group Im-3m), ferromagnetic bcc Fe (space group Im-3m), black P (space group Cmce; measured enthalpies start from red P or else from white P, which lies higher) and O₂ molecules.", "Magnetism: antiferromagnetic, with no net moment. Spins are opposed in all of the Fe–Fe pairs at 3.87 Å and in none at 4.70 Å. The spins form alternating (010) layers, 3.0 Å apart. The moments within atomic spheres, whose radii are about 0.4 of each atom's shortest bond and so grow with it, are Fe ±3.29, O1 ±0.03 μB.", "This is the lowest state found from 14 collinear starts. On the structure relaxed from parallel spins, rougher runs with fewer k-points give the states these energies in meV per Fe, by the share of Fe–Fe pairs that are opposed: this order (all at 3.87 Å, all at 5.42 Å and none at 5.58 Å), −28; half at 3.87 Å, half at 5.42 Å and half at 5.58 Å, −24; half at 3.87 Å, half at 5.42 Å and none at 5.58 Å, −24; half at 3.87 Å, half at 5.42 Å and all at 5.58 Å, −23; parallel, 0. With each relaxed and with the full k-points, this state lies 28 meV per Fe below parallel spins. The list leaves out further states, from −21 up.", "Band gap (optB88-vdW): 0.51 eV, direct, at the zone-boundary point k = (0, 0.5, 0.5). Here k is in the reciprocal axes of the conventional cell."]}, "run_times": {"this_calculation": ["The learned potential PET-OMat, first guess at the structure, which DFT may not use (28 atoms): 9 s on 4 vCPUs (Intel Xeon).", "VASP, optB88-vdW single point, 19 runs: from 64 s (28 atoms, 36 k-points, light settings) to 19 min (28 atoms, 18 k-points, spin-polarised, light settings) on 32 vCPUs, summing to 2.1 h.", "The learned potential PET-OMat, finite-difference Hessian to precondition DFT's relaxation, 2 runs (28 atoms): 8 to 11 s each on 4 vCPUs (Intel Xeon).", "VASP, optB88-vdW relaxation, 2 runs (28 atoms, 36 k-points, spin-polarised): 8.8 min (5 steps) and 10 min (3 steps) on 32 vCPUs (AMD EPYC).", "VASP, optB88-vdW single point with band energies (28 atoms, 105 k-points, bands at 140 k-points, spin-polarised): 26 min on 32 vCPUs (Intel Xeon).", "Together these used 91 vCPU-hours."]}}